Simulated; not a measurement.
{"formula": "PbMg3Cl8", "space_group": "R-3m", "property": "refractive index and optical absorption", "method": {"name": "r²SCAN+rVV10 by independent particles, moved to HSE06's gap, without excitons, local fields, phonons or spin–orbit coupling", "program": "dft", "known_error": "In our tests on 54 crystals with direct gaps over 1.2 eV, it missed the refractive index measured below the gap by 3% on average, while Abbe numbers were about a quarter too high, and absorption near the edge was often only half the measured."}, "notes": ["Local fields would lower the index and the absorption most for light polarised perpendicular to its layers. In our tests on four layered semiconductors, that index less the one within the layers was 0.2 to 0.6 too high, so a large birefringence may be half the real one, and a small one many times too small or of the wrong sign.", "The onsets share the error of HSE06's gap. In our tests on ten halides of Tl or Pb, HSE06 without spin–orbit coupling missed the measured gap by 0.3 eV on average, either way.", "In our tests on five halides of Tl or Pb, HSE06's gap with the coupling was 0.4 to 1.0 eV narrower than the measured one.", "Coordinates of k are in the reciprocal axes of the conventional cell.", "The remaining notes are on the crystal's structure and ground state.", "Without spin–orbit coupling, the gap in r²SCAN+rVV10 of a halide of Tl or Pb is typically about 10% too narrow.", "With spin–orbit coupling a gap in r²SCAN+rVV10 is usually too narrow, so it needn't be nearer the real one than the gap without."], "caution": "Some of these results are doubtful; see the notes after them.", "structure": {"cell": {"a": 7.672, "c": 17.321}, "sites": [["Pb", "3a", 0, 0, 0], ["Mg", "9e", 0.5, 0, 0], ["Cl", "6c", 0, 0, 0.2538], ["Cl", "18h", 0.1485, 0.8515, 0.587]], "relaxed_in": "r²SCAN+rVV10", "starting_structure": "a calculated one from the Alexandria database"}, "values": {"refractive_index_at_long_wavelengths": 1.81, "electronic_permittivity": 3.28, "refractive_index_at_589_nm": 1.85, "refractive_index_at_589_nm_by_polarisation": {"across c": 1.87, "along c": 1.8}, "birefringence_at_long_wavelengths": 0.066, "birefringence_at_589_nm": 0.072, "abbe_number": 34, "onset_of_direct_absorption_at_1_per_μm_eV": 5.32, "onset_above_band_gap_eV": 0.51, "onset_of_direct_absorption_at_10_per_μm_eV": 5.42, "direct_absorption_at_589_nm_per_μm": 0, "efficiency_of_an_ideal_solar_cell_0.5_μm_thick_by_direct_absorption_percent": 0.0}, "ground_state": {"method": "r²SCAN+rVV10", "program": "dft", "energy_above_hull_meV_per_atom": 71, "magnetic_order": "none"}, "notes_on_the_results": {"notes": ["Every transition is moved up by 0.59 eV, which makes the least direct gap 5.32 eV, as in HSE06. The band gap in HSE06 is 4.82 eV, and without phonons nothing is absorbed between the two.", "The transition across r²SCAN+rVV10's least direct gap, at the zone-boundary point k = (0.5, 0, 0.5), is allowed: its Kane energy 2|p|²/m is 1.45 eV, as a mean over polarisations (1.8 across c and 0.84 along c).", "Up to 12 eV, the mean ε₂, smoothed by 0.1 eV, has 5 peaks, of which the lowest in energy and the most prominent are 1.6 at 5.5 eV, 3.2 at 6.6 eV, 3.8 at 7.6 eV and 5.7 at 10.7 eV.", "Spin–orbit coupling, which is left out, narrows the least direct gap by 0.65 eV, and may move the onsets by as much.", "The remaining notes are on the crystal's structure and ground state.", "The crystal's relaxation began in space group C2/m with 12 atoms in the primitive cell, and ended within 0.03 Å of the higher symmetry of space group R-3m."]}, "run_times": {"this_property": ["HSE06 single point with band energies (12 atoms, 3×3×3 k-mesh, bands at 9 k-points): 23 s on 16 vCPUs (Intel Xeon).", "r²SCAN+rVV10 single point with independent-particle optics (12 atoms, 60 k-points, 105 bands, k·p interpolation between the k-points): 90 s on 4 vCPUs (Intel Xeon).", "r²SCAN+rVV10 single point with independent-particle optics (12 atoms, 60 k-points, 1 k-point for the optics, 31 empty bands): 37 s on 4 vCPUs (Intel Xeon).", "Together these used 15 vCPU-minutes."]}}